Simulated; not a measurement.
{"formula": "Rb2PtH6", "space_group": "Fm-3m", "property": "lattice thermal conductivity", "of": {"temperature_K": 600}, "method": {"name": "the phonons' Boltzmann equation with three-phonon, four-phonon and isotope scattering, and wave-like tunnelling between branches, on forces from r²SCAN", "program": "The DFT code, phono3py 4.13 and FourPhonon 1.3, with our own scripts for the force constants", "known_error": "In our tests near 300 K, some in PBEsol, crystals that were too anharmonic for this method or had imaginary modes came out at 0.3 to 4 times the measured value."}, "notes": ["The crystal is taken as perfectly ordered, and any mixing of its elements on one kind of site, as in a solid solution, would usually lower the conductivity, and greatly if their masses differ widely.", "Wavevectors q are in the reciprocal axes of the conventional cell.", "The values leave out spin–orbit coupling.", "The remaining notes are on the crystal's structure and ground state.", "The gap in r²SCAN is typically 20 to 30% too narrow, by our tests.", "With spin–orbit coupling a gap in r²SCAN is usually too narrow, so it needn't be nearer the real one than the gap without."], "caution": "Some of these results are doubtful; see the notes after them.", "values": {"conductivity_W_per_m_K": null}, "structure": {"cell": {"a": 8.505}, "sites": [["Rb", "8c", 0.25, 0.25, 0.25], ["Pt", "4a", 0, 0, 0], ["H", "24e", 0.193, 0, 0]], "relaxed_in": "r²SCAN", "starting_structure": "a calculated one from the Materials Project"}, "ground_state": {"method": "r²SCAN", "program": "dft", "energy_above_hull_meV_per_atom": 0, "magnetic_order": "none"}, "notes_on_the_results": {"notes": ["The conductivity isn't settled, since the calculation gives its phonons a mean width of 50.3% of their frequencies, counting none as over 100%, which is too wide for the method, whose limit is 8%. That width may be the method's error, since the crystal has stiff bonds, with phonons up to 2128 cm⁻¹, and where such bonds swing, as in a molecular ion, this method can overstate four-phonon scattering. Without four-phonon scattering, whose calculated rates are unsure once they are so high, the mean width would be 1.4%. The fitted force constants give no imaginary phonon.", "The solution itself came to 2.76 W/(m K), as a mean over directions. That and the figures below may be far off, and count as no values. In our tests, crystals that were too anharmonic mostly came out at 0.4 to 0.9 times their measured conductivities, but CuI at 4 times. The force constants were fitted to the forces in 56 randomly displaced supercells, with Born charges found by perturbation theory with r²SCAN.", "The heat capacity is 1.76 MJ/(m³ K). In displacements as large as classical thermal motion's, the cubic forces are 28% of the harmonic ones. The strongest bonds set that figure, which says little of a loosely held atom. Over all the modes, most of which carry little heat, the phonons' widths are on average 50.3% of their frequencies, and would be 1.4% without four-phonon scattering. Four-phonon collisions make 27% of the scattering of those that carry the heat.", "Half of the heat is carried by phonons below 34 cm⁻¹, and nine tenths below 59, in a spectrum that reaches 2128 and whose widest gap runs from 890 to 1711. Half is carried by free paths of over 12 nm, in modes that hold 2.8% of the heat capacity. Half is carried by phonons that are faster than 1.4 km/s, and half by those that live longer than 8.5 ps. These medians follow whichever modes still carry the heat, so more scattering can raise them.", "By frequency, in steps of 10 cm⁻¹ from zero, the shares of the heat are 8, 15, 18, 23, 19, 7, 4 and 2%, with 3% above 80. By branch, counted from the lowest at each wavevector, the first 6 carry 37, 31, 24, 1, 1 and 1%, and the other 21 together 3%.", "These are the 8 modes with the largest shares of the heat on this mesh of 1,331 wavevectors, each with its number of equivalent wavevectors, its frequency, speed and lifetime, and their joint share: branch 1 at q = (1/11, 1/11, 1/11), ×8, 8 cm⁻¹, 1.4 km/s, 98 ps, 4.0%; branch 2 at q = (1/11, 1/11, 1/11), ×8, 8 cm⁻¹, 1.4 km/s, 98 ps, 4.0%; branch 1 at q = (2/11, 2/11, 0), ×12, 13 cm⁻¹, 1.3 km/s, 68 ps, 3.1%; branch 3 at q = (2/11, 0, 0), ×6, 18 cm⁻¹, 2.5 km/s, 31 ps, 3.0%; branch 3 at q = (3/11, 1/11, 1/11), ×24, 30 cm⁻¹, 2.4 km/s, 10 ps, 3.0%; branch 1 at q = (3/11, 3/11, 1/11), ×24, 20 cm⁻¹, 1.2 km/s, 38 ps, 2.6%; branch 3 at q = (1/11, 1/11, 1/11), ×8, 16 cm⁻¹, 2.5 km/s, 18 ps, 2.6%; branch 1 at q = (5/11, 3/11, 1/11), ×48, 28 cm⁻¹, 1.3 km/s, 15 ps, 2.1%. The modes nearest Γ also stand for the longer waves that the mesh misses, so their shares, and those of the lowest frequencies, depend on the mesh. The four-phonon rates are sampled at random, so the lifetime and share of a mode that is scattered mostly that way can be far off.", "It would be 30% higher without four-phonon scattering, the same with one isotope of each element, and 2% lower by relaxation times, which treat every collision as resisting the flow. Tunnelling between modes gives 53% of it, or 1.5 W/(m K), which is left out of the shares of the heat above. Our own correction for the longest sound waves, which phono3py's mesh samples poorly, gives 4% of the conductivity. In grains of 100 nm, whose walls scatter every phonon, it is 2.51 W/(m K), or 91% as much. That includes 1.5 W/(m K) of tunnelling, which was calculated again with the walls' scattering added to the modes' widths. Of the heat in those grains, tunnelling aside, half is carried below 37 cm⁻¹ and nine tenths below 61, and the lowest three branches carry 92%. Tunnelling isn't calculated again for the mean values without four-phonon scattering and with one isotope of each element, but is held at 1.5 W/(m K).", "By the fitted force constants, the lowest optical mode at Γ is 78 cm⁻¹, with 100% of its kinetic energy on Rb; and the lowest mode of the waves that double the cell, at L, is 34 cm⁻¹, moving the atoms mostly across the wavevector, with 60% of its kinetic energy on Pt and 38% on Rb. Under 40 cm⁻¹ the fit can be off by tens of cm⁻¹, and can hide a weak instability. A mode can be low because its atoms are heavy, so these shares needn't show which atom is held most loosely.", "At 600 K its phonons are strongly damped. Heat then also shifts their frequencies, which is left out, and can change the value by a third or more. The widths and the four-phonon share may be too high, and the conductivity too low, since the crystal has stiff bonds, with phonons up to 2128 cm⁻¹, and where such bonds swing, as in a molecular ion, this method can overstate four-phonon scattering. Hydrogen's zero-point motion is large, and its effect on the force constants is left out. In our test, r²SCAN gave LiH 1.5 times its measured conductivity, and NaH 3 times a pressed pellet's.", "A separate calculation of its harmonic spectrum, by frozen waves, found no imaginary mode at its own wavevectors."]}, "run_times": {"this_property": ["Drawing of randomly displaced supercells: 1 s on 4 vCPUs (AMD EPYC).", "r²SCAN single point, 30 runs: from 6 s (45 atoms, 2×2×2 k-mesh) to 12 s (45 atoms, 3×3×3 k-mesh) on 16 vCPUs (AMD EPYC), summing to 3.8 min.", "r²SCAN single point, 30 runs: from 8 s (27 atoms, 12 k-points) to 17 s (36 atoms, 12 k-points) on 4 vCPUs (AMD EPYC), summing to 6.4 min.", "r²SCAN DFPT permittivity and Born charges with their ground state (9 atoms, 4×4×4 k-mesh, further k-points of its own for the field's response): 12 s on 4 vCPUs (AMD EPYC).", "phono3py and FourPhonon, phonon Boltzmann transport with three-phonon scattering and randomly sampled four-phonon processes, after a fit of force constants to given forces (9 atoms, 1,331 three-phonon q-points): 56 s on 16 vCPUs (AMD EPYC).", "Together these used 1.7 vCPU-hours."]}}